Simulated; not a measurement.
{"material": "amorphous Si₈₁N₁₉ at 2.289 g/cm³", "nominal_atomic_percent": {"N": 19.0, "Si": 81.0}, "how_its_cells_were_made": "Learned potentials (NEPs) cooled 6 melts of about 100 atoms (starting temperature 2700 to 3300 K) at 4.8 to 82 K/ps, at the stated density. Of several coolings of each, the amorphous one of lowest energy was annealed by the learned potential PET-MAD. The amorphous ones were 5 from NEP89 and 1 from the NEP fitted to PBEsol. VASP, in r²SCAN+rVV10 without spin, then relaxed each glass's atoms at 0 K. Springs hindered gas molecules from forming while it was hot. The density is an input. So fast a quench leaves far more dangling bonds than a real film has, and the composition may really crystallise or unmix.", "cell": "Number 6 of 6. One cell's values scatter about the glass's.", "atoms_in_the_cell": {"N": 18, "Si": 79}, "structure": {"method": "A learned potential's quench, last relaxed in r²SCAN+rVV10 by our DFT code.", "cubic_cell_side_angstrom": 12.147, "positions_angstrom": {"N": [[8.49, 7.04, 5.84], [7.99, 3.02, 0.52], [5.7, 1.67, 9.72], [5.51, 10.89, 11.23], [5.97, 7.6, 8.08], [7.57, 3.7, 9.34], [11.25, 11.27, 6.05], [7.35, 7.97, 3.56], [10.74, 8.55, 6.79], [8.2, 9.36, 7.61], [9.82, 0.18, 3.86], [8.98, 9.82, 5.01], [8.53, 12.13, 6.45], [7.09, 11.53, 8.87], [7.76, 0.42, 11.47], [1.22, 9.6, 6.84], [7.72, 5.17, 3.76], [5.74, 6.59, 5.39]], "Si": [[3.43, 0.17, 1.28], [3.78, 11.52, 11.27], [8.77, 1.45, 0.36], [8.59, 2.33, 8.84], [11.06, 1.8, 11.97], [2.65, 3.84, 12.1], [8.87, 4.55, 0.74], [0.28, 0.37, 5.57], [4.11, 8.61, 2.18], [6.66, 11.57, 0.23], [7.52, 10.96, 7.28], [9.1, 8.64, 6.3], [8.09, 10.28, 1.73], [5.57, 0.94, 1.69], [0.9, 3.79, 5.13], [5.96, 3.35, 9.8], [0.07, 0.9, 1.64], [10.9, 2.75, 8.27], [6.76, 1.43, 3.65], [11.77, 9.96, 7.12], [0.39, 10.66, 1.58], [3.53, 7.56, 0.12], [5.46, 6.47, 11.44], [4.29, 11.82, 6.03], [0.8, 6.11, 5.83], [2.97, 6.86, 6.67], [2.99, 6.71, 3.24], [3.07, 6.12, 8.92], [6.59, 3.85, 3.3], [2.59, 2.5, 3.86], [2.02, 2.1, 8.99], [7.62, 6.64, 0.19], [5.84, 10.11, 5.75], [4.93, 4.24, 11.69], [8.61, 7.08, 10.19], [9.08, 5.7, 6.87], [12.03, 1.16, 9.82], [0.03, 6.06, 0.8], [4.23, 5.73, 5.06], [8.56, 0.33, 2.66], [9.67, 11.41, 5.33], [7.67, 5.37, 8.83], [10.93, 6.76, 9.58], [1.89, 8.83, 5.55], [4.05, 0.96, 9.6], [9.39, 5.14, 2.97], [7.52, 9.64, 4.07], [2.62, 10.62, 2.69], [8.0, 1.7, 6.64], [4.65, 3.47, 4.66], [11.16, 6.9, 7.28], [0.75, 2.25, 6.95], [11.57, 4.51, 9.74], [5.22, 7.86, 6.54], [11.01, 4.19, 11.98], [9.6, 3.44, 6.18], [7.24, 8.56, 8.85], [1.81, 4.27, 9.88], [10.42, 9.39, 1.54], [11.71, 9.79, 11.67], [5.91, 10.41, 9.56], [2.31, 10.29, 9.73], [5.46, 6.23, 9.08], [5.75, 1.61, 5.77], [12.12, 10.89, 9.51], [11.2, 1.27, 3.72], [0.23, 7.62, 11.15], [7.29, 6.64, 4.64], [0.74, 7.49, 3.91], [3.97, 11.14, 8.3], [10.92, 7.12, 2.53], [2.43, 0.05, 4.59], [6.74, 8.25, 1.96], [2.38, 7.98, 10.28], [2.33, 5.81, 1.17], [6.31, 3.12, 1.06], [2.13, 2.08, 1.53], [10.82, 3.57, 4.19], [7.28, 0.78, 9.83]]}}, "density": {"method": "It's an input.", "g_per_cm3": 2.29}, "pressure": {"method": "The static pressure at that density, in r²SCAN+rVV10 by our DFT code.", "known_error": "It was within 1.5 GPa of VASP's in 19 films. It depends on the quench, and isn't a prediction of a deposited film's stress.", "gpa": -3.5}, "thermal_conductivity": {"method": "Calculated by the harmonic theory of Allen and Feldman, in r²SCAN+rVV10 without spin, by our plane-wave PAW DFT code. That relaxed the cell's atoms again at its volume, to 0.003 eV/Å, and found its force constants by perturbation theory, at 500 eV and the k-point (¼, ¼, ¼). They were interpolated to 4×4×4 wavevectors. The long-ranged forces of the Born charges are left out in this cell, where the filled and empty levels at that k-point, which may be a defect's, lie within 0.5 eV, and the levels there are smeared by 0.05 eV. A mode's diffusivity sums its couplings to the others by the heat flux, and we gave that sum's delta function a Gaussian's standard deviation of 1.2 meV, which is four spacings of the lower half of the modes. The modes have Bose–Einstein statistics, and the structure is frozen at every temperature. Anharmonicity, the long free paths of sound waves, any electrons' heat and a film's interfaces are left out.", "known_error": "It failed its check, and can read far too low. For 17 films of silicon nitride, silicon and carbon at room temperature, it gave a median 0.7 of the measured value, and 0.4 to 1.0 for eight in ten. It told them apart no better than one constant does. Hydrogenated silicon came out at a third of the measured value, and a bulk diamond-like carbon at under a tenth. Three carbon films read 0.8 to 1.5 at room temperature, and 0.4 to 0.9 at 100 K.", "cautions": ["Some of these results are doubtful; see the notes after them."], "at_300_k_w_per_m_k": 0.753, "along_x_y_and_z_at_300_k_w_per_m_k": [0.74, 0.824, 0.697], "by_temperature_w_per_m_k": {"100 K": 0.43, "150 K": 0.582, "200 K": 0.669, "250 K": 0.721, "300 K": 0.753, "400 K": 0.79, "500 K": 0.808, "600 K": 0.818}, "notes_on_the_results": {"cautions": ["In this cell, halving or doubling the Gaussian changes the value at 100 K by 17%."]}}, "run_times": ["r²SCAN+rVV10 relaxation, perturbation theory and Allen–Feldman sums in our DFT code (97 atoms): 689 s on 16 vCPUs (AMD EPYC)."]}